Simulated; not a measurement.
{"formula": "Cd2OSe", "space_group": "Cmc2_1", "property": "electric field gradients and quadrupole couplings", "method": {"name": "r²SCAN", "program": "dft", "known_error": "In our tests on 74 crystals, 83 quadrupole couplings of various elements lay typically 10% from the measured ones, and within 25% four times in five, though small ones can be far off."}, "notes": ["The gradients are for atoms at rest. Vzz is the tensor's principal value of largest size. A coupling is the size of eQVzz/h, for the isotope's tabulated quadrupole moment Q (Stone, IAEA, INDC(NDS)-0833, 2021). A site's number counts its element's sites in the structure's order."], "caution": "Some of these results are doubtful; see the notes after them.", "structure": {"cell": {"a": 3.766, "b": 13.794, "c": 6.265}, "sites": [["Cd", "4a", 0, 0.0579, 0], ["Cd", "4a", 0, 0.3334, 0.0806], ["O", "4a", 0, 0.081, 0.6556], ["Se", "4a", 0, 0.3227, 0.651]], "relaxed_in": "r²SCAN", "starting_structure": "a calculated one from the Open Quantum Materials Database"}, "values": {"sites": {"Cd1": {"Vzz_1e21_V_per_m2": -11.2, "asymmetry": 0.81}, "Cd2": {"Vzz_1e21_V_per_m2": -8.0, "asymmetry": 0.75}, "O": {"Vzz_1e21_V_per_m2": -1.36, "asymmetry": 0.31, "Vzz_axis": "at 65° to its shortest bond (to Cd)", "isotope": "17O", "quadrupole_coupling_size_MHz": 0.843, "highest_NQR_line_MHz": 0.248}, "Se": {"Vzz_1e21_V_per_m2": 8.02, "asymmetry": 0.72}}}, "ground_state": {"method": "r²SCAN", "program": "dft", "energy_above_hull_meV_per_atom": 109, "magnetic_order": "none"}, "notes_on_the_results": {"notes": ["By Löwdin's projections, O's p orbital along the axis of Vzz holds 1.79 electrons, and the two across it 1.76 each on average. These counts move charge from anions to cations, so they compare only between sites with like neighbours, and to about 0.03 electron. In our tests an imbalance of under 0.2 electron followed the gradient poorly.", "At Cd1, Cd2 and Se, a coarser mesh of k-points may change the gradient by up to a quarter, or by 0.04 × 10²¹ V/m² where it is small.", "Where the asymmetry is near 1, Vzz's sign and axis say little.", "The remaining notes are on the crystal's structure and ground state.", "Another structure of this formula, one from Alexandria in space group I-42d, lies 25 meV per atom below the crystal.", "The ground state's bands, in r²SCAN, touch or overlap only slightly, and that functional can close a real gap."]}, "run_times": {"this_property": ["r²SCAN single point with electric field gradients, 2 runs (8 atoms): 16 s (1,280 k-points) and 32 s (2,520 k-points) on 16 vCPUs (AMD EPYC).", "r²SCAN single point (8 atoms, 600 k-points): 46 s on 4 vCPUs (AMD EPYC).", "Together these used 16 vCPU-minutes."]}}